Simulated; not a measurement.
{"material": "amorphous SiO₂/largely crystalline HfO₂ with an oxide layer of 75% Ac and 25% Y", "family": "dipole layers between amorphous silica and largely crystalline hafnia", "design": {"dopant": "Y", "codopant": "Ac", "share": 75}, "added_cations_1e14_per_cm2": {"Ac": 5.44, "Y": 1.81}, "method": "Learned potentials made this structure. NEP89 quenched the two films, and PET-MAD relaxed them, and then, with every mass set to 25 u, melted the middle of the stack at 5000 K, held it at 3200 K for 4.5 ps, cooled it to 1400 K in 9 ps and then to 100 K, and relaxed it. r²SCAN at 500 eV (PAW, Γ point, dipole correction) then relaxed it for up to 12 steps, towards 0.12 eV/Å. Atoms tagged 0 stayed where the potentials put them, and those tagged 2 moved as one body. The undoped stacks' and crystalline oxides' values were calculated beforehand in the DFT code, with the same PAW files. A threshold shift is the vacuum step of a blank, which is the same stack with a layer of HfO₂, less this stack's.", "check_against_measurements": "This method missed its check: for six elements, differences between mean shifts were 0.32 V off, where 0.25 was allowed and predicting no change gives 0.44. That supports a large change's direction, and not its size. The other quantities are unchecked. No measured shift was compared for Ac. Measured with Y alone, in other stacks: −0.14 V for 0.1 nm of its oxide, and −0.22 V for 0.7 nm (Zheng et al., IEEE Transactions on Electron Devices, 2022).", "limits": "There is no silicon channel, gate metal or fixed charge, and the layer was put at the interface by hand. The potentials have no explicit long-range electrostatics. PET-MAD's energies favour large dipoles more than r²SCAN's do, so it probably exaggerates differences between layers. The slab's free faces can set its gap. The melt's height is fixed by an assumed volume for each oxide, which the added thickness mostly repeats.", "note": "This is one small glass. Its step scatters from glass to glass by 0.6 to 1.2 V, depending on the layer, so only the mean of many is a prediction. A state's shares are as the DFT code divides it among the atoms, and another division would give other shares.", "zero_of_the_shifts": "The blank only adds HfO₂ to HfO₂, which should shift nothing, yet its vacuum step lies 0.26 ± 0.05 V from that of the stack with no layer, for an unknown cause. So the zero of these shifts is unsure by about that much, and those from the blank were mostly more negative than the measured ones.", "threshold_shift_of_all_cells_V": {"mean": -0.555, "standard_error": 0.07, "cells": 128, "mean_from_the_stack_with_no_layer": -0.291}, "r2SCAN": {"vacuum_step_hafnia_less_silica_eV": -1.125, "slab_gap_eV": 4.12, "highest_filled_state_shares": {"O": 0.94, "Si": 0.0, "Hf": 0.02, "Y": 0.01, "Ac": 0.02}, "lowest_empty_state_shares": {"O": 0.41, "Si": 0.0, "Hf": 0.58, "Y": 0.01, "Ac": 0.0}, "threshold_shift_V": -0.803, "largest_force_left_eV_per_angstrom": 0.076, "dopants": {"Ac": {"effective_coordination_number": 5.66, "oxygen_bond_angstrom": 2.524, "share_of_its_oxygens_on_Si": 0.44, "share_of_its_oxygens_on_Hf": 0.48}, "Y": {"effective_coordination_number": 5.12, "oxygen_bond_angstrom": 2.255, "share_of_its_oxygens_on_Si": 0.09, "share_of_its_oxygens_on_Hf": 0.73}}, "Si_O_Si_bridges": 45, "oxygens_on_one_Si": 7, "O_O_bonds": 0}, "structure_from_the_learned_potentials": {"cell_angstrom": [10.5, 10.5, 30.0], "elements": "O O O O Si O O Si Si Si O O Si O O O O Si Si O O O O O Si Si O Si O O O O O Si Si Si O Si Si Si Si O O O O O O Si O O O O O O O O O O Si Si Si O O Si O O Si O O O Si O O O O O Hf O O Hf O O O O Hf O O O O O O O Hf O Hf O Hf O O Hf O O Hf Hf Hf Hf O Hf Hf O O Hf O O Hf O O O O O O Hf Hf O Hf O O O O O Hf Hf Hf O O Hf O Hf O O Hf O O O O Y O O Ac Ac O O Ac Ac O O O O O O Y Ac O Ac", "tags": "10110100000110001001000101100101011111111000110110010101111011101001000121111222212212211111221112221112111221121212212121112112121222221221122211111111111111111111", "positions_angstrom": [[2.863, 7.166, 10.0], [8.428, 9.501, 7.592], [1.313, 2.478, 9.678], [1.21, 5.363, 13.72], [6.46, 1.243, 6.115], [7.004, 9.09, 12.399], [7.334, 5.438, 5.832], [0.918, 10.482, 6.629], [5.293, 10.36, 8.36], [8.407, 6.592, 6.291], [3.147, 2.494, 6.198], [6.858, 3.904, 12.116], [6.778, 7.913, 11.32], [2.041, 4.934, 6.168], [6.105, 4.55, 8.082], [6.341, 0.931, 7.708], [5.134, 10.474, 9.969], [0.314, 2.493, 8.442], [7.405, 8.448, 8.287], [1.842, 9.834, 10.366], [0.814, 1.424, 7.352], [8.409, 8.034, 5.46], [5.873, 8.886, 7.899], [4.771, 5.344, 10.165], [0.693, 5.272, 7.036], [4.386, 0.7, 11.245], [5.506, 1.522, 12.105], [3.574, 0.929, 6.243], [9.287, 2.164, 8.835], [5.52, 2.922, 9.986], [3.861, 0.274, 7.719], [3.169, 1.657, 10.886], [2.281, 0.068, 5.731], [0.55, 9.485, 9.454], [7.614, 9.903, 13.713], [1.889, 5.029, 12.316], [7.553, 6.548, 11.808], [1.311, 6.716, 9.768], [9.249, 1.471, 10.326], [7.232, 5.307, 12.9], [2.114, 9.903, 12.0], [7.872, 6.982, 7.783], [10.147, 10.115, 5.681], [5.003, 0.852, 5.445], [5.162, 7.581, 11.389], [0.23, 7.932, 9.941], [0.218, 3.897, 7.701], [6.454, 2.552, 11.281], [1.439, 0.818, 12.445], [9.927, 5.966, 6.265], [1.153, 6.205, 8.264], [6.123, 5.908, 13.933], [7.592, 0.254, 5.455], [1.618, 8.636, 12.824], [3.555, 4.084, 8.209], [7.725, 1.674, 10.808], [3.323, 5.878, 12.261], [5.455, 5.445, 19.682], [1.546, 2.082, 11.285], [6.264, 4.364, 6.45], [4.025, 6.518, 10.916], [9.818, 10.431, 9.989], [0.997, 5.734, 11.067], [4.898, 4.13, 9.122], [10.201, 2.153, 11.463], [6.743, 2.852, 6.0], [3.355, 4.049, 6.583], [1.907, 3.459, 12.121], [0.94, 9.397, 7.833], [4.732, 4.597, 5.895], [8.635, 9.6, 5.982], [7.402, 8.368, 9.914], [4.487, 9.537, 22.739], [5.919, 7.656, 16.642], [3.221, 7.226, 16.08], [5.684, 2.598, 19.178], [9.636, 4.425, 18.932], [7.256, 0.791, 24.499], [1.958, 9.535, 22.533], [0.716, 2.538, 24.121], [7.255, 7.793, 24.511], [3.104, 2.428, 18.803], [7.255, 4.286, 24.505], [4.812, 4.291, 24.548], [4.319, 0.846, 19.256], [4.812, 7.785, 24.55], [4.491, 2.54, 22.734], [8.119, 4.254, 20.747], [8.38, 0.767, 20.903], [0.462, 2.876, 18.595], [3.082, 4.251, 20.814], [3.092, 9.745, 18.884], [5.961, 2.538, 24.128], [9.734, 9.537, 22.742], [4.292, 4.154, 18.793], [3.764, 9.992, 12.196], [7.249, 2.341, 20.458], [4.814, 0.79, 24.55], [7.207, 6.046, 22.55], [5.959, 9.537, 24.131], [0.547, 7.987, 20.354], [3.025, 7.698, 20.799], [10.01, 1.112, 18.128], [0.71, 6.038, 24.124], [1.679, 2.643, 20.332], [1.74, 9.612, 20.394], [0.191, 1.165, 16.269], [3.373, 7.788, 23.019], [5.955, 6.039, 24.131], [2.83, 5.635, 18.587], [9.642, 4.633, 16.908], [8.62, 7.789, 23.032], [0.489, 4.397, 20.561], [7.205, 9.539, 22.546], [7.044, 6.214, 20.473], [4.49, 6.04, 22.731], [10.068, 4.292, 24.552], [7.941, 9.353, 18.823], [2.009, 7.791, 24.497], [5.574, 0.116, 17.712], [9.736, 6.041, 22.738], [1.716, 6.088, 20.355], [7.094, 9.328, 16.916], [0.645, 0.804, 20.016], [3.376, 4.289, 23.016], [8.287, 0.488, 16.754], [3.073, 0.85, 20.924], [1.962, 2.54, 22.533], [8.364, 2.51, 18.671], [2.009, 4.285, 24.49], [7.042, 9.537, 20.549], [3.378, 0.788, 23.016], [8.624, 4.29, 23.031], [10.069, 0.789, 24.551], [9.738, 2.542, 22.738], [0.714, 9.535, 24.123], [0.055, 9.532, 18.154], [8.626, 0.789, 23.028], [2.009, 0.786, 24.487], [8.435, 7.818, 20.872], [9.501, 7.902, 18.949], [1.96, 6.044, 22.537], [10.067, 7.786, 24.555], [7.211, 2.544, 22.544], [7.962, 0.941, 13.552], [6.696, 2.16, 17.1], [0.383, 7.453, 15.278], [0.293, 6.204, 18.684], [10.156, 7.24, 13.048], [4.229, 7.638, 18.395], [9.005, 9.13, 14.086], [5.811, 0.609, 20.598], [4.606, 7.794, 14.413], [7.453, 5.571, 16.24], [8.63, 5.151, 13.71], [5.326, 4.199, 17.1], [6.503, 9.58, 14.881], [8.699, 8.018, 16.843], [8.19, 6.111, 18.818], [7.61, 3.216, 15.551], [10.25, 9.386, 15.933], [9.421, 2.504, 14.349], [5.907, 7.947, 20.212], [1.369, 5.682, 16.302]]}, "structure_after_r2SCAN": {"cell_angstrom": [10.5, 10.5, 30.0], "elements": "O O O O Si O O Si Si Si O O Si O O O O Si Si O O O O O Si Si O Si O O O O O Si Si Si O Si Si Si Si O O O O O O Si O O O O O O O O O O Si Si Si O O Si O O Si O O O Si O O O O O Hf O O Hf O O O O Hf O O O O O O O Hf O Hf O Hf O O Hf O O Hf Hf Hf Hf O Hf Hf O O Hf O O Hf O O O O O O Hf Hf O Hf O O O O O Hf Hf Hf O O Hf O Hf O O Hf O O O O Y O O Ac Ac O O Ac Ac O O O O O O Y Ac O Ac", "tags": "10110100000110001001000101100101011111111000110110010101111011101001000121111222212212211111221112221112111221121212212121112112121222221221122211111111111111111111", "positions_angstrom": [[2.819, 7.167, 9.96], [8.428, 9.501, 7.592], [1.322, 2.479, 9.659], [1.004, 5.286, 13.571], [6.46, 1.243, 6.115], [6.836, 9.118, 12.303], [7.334, 5.438, 5.832], [0.918, 10.482, 6.629], [5.293, 10.36, 8.36], [8.407, 6.592, 6.291], [3.147, 2.494, 6.198], [6.832, 3.896, 12.006], [6.683, 7.93, 11.249], [2.041, 4.934, 6.168], [6.105, 4.55, 8.082], [6.341, 0.931, 7.708], [5.136, 10.448, 9.963], [0.314, 2.493, 8.442], [7.405, 8.448, 8.287], [1.834, 9.8, 10.342], [0.814, 1.424, 7.352], [8.409, 8.034, 5.46], [5.873, 8.886, 7.899], [4.744, 5.321, 10.176], [0.693, 5.272, 7.036], [4.372, 0.676, 11.225], [5.476, 1.516, 12.074], [3.574, 0.929, 6.243], [9.287, 2.164, 8.835], [5.489, 2.882, 9.935], [3.861, 0.274, 7.719], [3.152, 1.604, 10.833], [2.281, 0.068, 5.731], [0.531, 9.482, 9.445], [7.466, 9.95, 13.593], [1.808, 5.001, 12.233], [7.462, 6.547, 11.662], [1.271, 6.722, 9.75], [9.238, 1.47, 10.323], [7.099, 5.327, 12.764], [2.086, 9.88, 11.976], [7.872, 6.982, 7.783], [10.147, 10.115, 5.681], [5.003, 0.852, 5.445], [5.073, 7.604, 11.274], [0.186, 7.931, 9.924], [0.218, 3.897, 7.701], [6.432, 2.52, 11.23], [1.43, 0.8, 12.41], [9.927, 5.966, 6.265], [1.153, 6.205, 8.264], [5.925, 5.933, 13.694], [7.592, 0.254, 5.455], [1.623, 8.602, 12.8], [3.555, 4.084, 8.209], [7.696, 1.648, 10.74], [3.223, 5.888, 12.214], [5.06, 5.372, 19.394], [1.546, 2.063, 11.262], [6.264, 4.364, 6.45], [3.96, 6.5, 10.878], [9.81, 10.427, 9.981], [0.933, 5.678, 10.97], [4.898, 4.13, 9.122], [10.203, 2.162, 11.435], [6.743, 2.852, 6.0], [3.355, 4.049, 6.583], [1.983, 3.441, 12.053], [0.94, 9.397, 7.833], [4.732, 4.597, 5.895], [8.635, 9.6, 5.982], [7.404, 8.409, 9.896], [4.038, 9.465, 22.435], [5.648, 7.672, 16.376], [2.93, 7.221, 15.82], [5.254, 2.525, 18.908], [9.263, 4.331, 18.64], [6.807, 0.718, 24.195], [1.509, 9.463, 22.229], [0.267, 2.465, 23.817], [6.807, 7.721, 24.206], [2.693, 2.351, 18.514], [6.807, 4.214, 24.201], [4.364, 4.219, 24.243], [3.91, 0.774, 18.98], [4.364, 7.713, 24.246], [4.043, 2.467, 22.43], [7.705, 4.192, 20.492], [7.962, 0.729, 20.62], [0.044, 2.75, 18.368], [2.682, 4.167, 20.538], [2.679, 9.7, 18.573], [5.512, 2.466, 23.824], [9.286, 9.464, 22.438], [3.891, 4.078, 18.51], [3.741, 9.978, 12.183], [6.827, 2.291, 20.16], [4.365, 0.718, 24.246], [6.758, 5.974, 22.246], [5.511, 9.465, 23.827], [0.135, 7.851, 20.173], [2.621, 7.637, 20.499], [9.586, 0.988, 17.972], [0.262, 5.966, 23.82], [1.277, 2.559, 20.052], [1.289, 9.524, 20.036], [-0.063, 1.021, 16.195], [2.924, 7.715, 22.715], [5.507, 5.966, 23.827], [2.448, 5.572, 18.316], [9.339, 4.458, 16.615], [8.171, 7.717, 22.728], [0.094, 4.322, 20.279], [6.757, 9.467, 22.242], [6.646, 6.132, 20.163], [4.041, 5.967, 22.427], [9.619, 4.219, 24.248], [7.735, 9.436, 18.605], [1.56, 7.719, 24.193], [5.241, 0.007, 17.513], [9.287, 5.969, 22.434], [1.323, 6.016, 20.066], [6.81, 9.315, 16.702], [0.203, 0.746, 19.86], [2.927, 4.217, 22.712], [7.975, 0.515, 16.547], [2.656, 0.763, 20.626], [1.514, 2.468, 22.229], [7.938, 2.484, 18.414], [1.56, 4.212, 24.186], [6.653, 9.495, 20.234], [2.929, 0.716, 22.712], [8.175, 4.218, 22.727], [9.62, 0.717, 24.246], [9.29, 2.469, 22.434], [0.266, 9.463, 23.819], [-0.164, 9.411, 18.067], [8.177, 0.717, 22.724], [1.56, 0.713, 24.183], [8.018, 7.743, 20.589], [9.139, 7.808, 18.73], [1.511, 5.972, 22.233], [9.618, 7.714, 24.25], [6.762, 2.471, 22.24], [7.905, 0.954, 13.393], [6.265, 2.123, 16.799], [0.128, 7.405, 15.103], [-0.09, 6.124, 18.416], [10.0, 7.228, 12.867], [3.856, 7.613, 18.072], [8.797, 9.086, 13.969], [5.395, 0.535, 20.33], [4.339, 7.89, 14.149], [7.11, 5.573, 16.0], [8.46, 5.212, 13.638], [4.878, 4.094, 16.816], [6.292, 9.707, 14.718], [8.417, 7.997, 16.683], [7.818, 6.01, 18.535], [7.187, 3.216, 15.325], [10.039, 9.299, 15.793], [9.202, 2.589, 14.412], [5.581, 7.898, 19.802], [1.121, 5.61, 16.089]]}, "run_times": ["melt and quench of 2 cells with the learned potential PET-MAD, 64 runs (164 atoms): 2,298 to 8,428 s each on 4 vCPUs (AMD EPYC, Intel Xeon).", "r²SCAN relaxation, 128 runs (164 atoms): 363 to 3,059 s each on 16 vCPUs (AMD EPYC, Intel Xeon).", "HSE06 single point, 4 runs (164 atoms): 1,008 to 1,417 s each on 16 vCPUs (AMD EPYC, Intel Xeon)."]}